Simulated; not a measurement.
{"formula": "RbMgMnCl5", "space_group": "C2/c", "property": "magnetic ordering temperature, exchange couplings and magnons", "method": {"name": "r²SCAN+U+rVV10 (U = 1.7 eV on Mn) fit to collinear orders' energies, with a classical Monte Carlo", "program": "The DFT code and UppASD 6.0.2", "known_error": "On oxides and fluorides with a U it was mostly too low, and came within a quarter of the measured ordering temperature for 7 of 9 in our first test but only 1 of 11 in a second, where it gave 0.1 to 2 times the measured one, and it was far too high for a ferromagnetic iodide."}, "notes": ["The couplings are from the energies of collinear orders, with the relaxed crystal held. 16 runs were made, in cells of up to 32 atoms. The k-meshes have 12 to 24 points.", "The magnons are from linear spin-wave theory without anisotropy.", "The Curie–Weiss temperature is much rougher than an ordering temperature, and can have the wrong sign where couplings compete.", "A coupling's neighbours are the number of such pairs that an atom of its first site has, on average.", "With the same couplings, quantum spins S would have mean-field and Curie–Weiss temperatures (S + 1)/S times as large as these classical ones.", "With a U the couplings and magnons may still be too strong. Classical spins order too low, which can hide that in the temperature.", "The remaining notes are on the crystal's structure and ground state.", "In our tests on five chlorides and bromides, the gap in r²SCAN with a U was up to 1.5 eV too narrow.", "r²SCAN+U+rVV10 can choose the wrong magnetic order, or give one to a crystal that really has none."], "structure": {"cell": {"a": 8.563, "b": 11.676, "c": 9.144, "beta": 110.4}, "sites": [["Rb", "4e", 0, 0.3424, 0.25], ["Mg", "4a", 0, 0, 0], ["Mn", "4e", 0, 0.6866, 0.25], ["Cl", "4e", 0, 0.0659, 0.25], ["Cl", "8f", 0.1092, 0.1969, 0.5975], ["Cl", "8f", 0.1949, 0.429, 0.9442]], "relaxed_in": "r²SCAN+U+rVV10 (U = 1.7 eV on Mn)", "starting_structure": "a calculated one from the Alexandria database"}, "values": {"neel_temperature_K": 1.5, "mean_field_temperature_K": 2.2, "curie_weiss_temperature_K": -2.6, "model_keeps_the_order": true, "magnon_bandwidth_meV": 0.25, "fastest_magnon_speed_km_per_s": 0.17, "slowest_magnon_speed_km_per_s": 0.07, "mean_spins_with_what_they_induce_μB": {"Mn": 5.0}, "chief_couplings": [{"pair": "Mn–Mn", "distance_Å": 5.27, "neighbours": 2, "spins": "opposed", "J_meV": -0.07}, {"pair": "Mn–Mn", "distance_Å": 6.32, "neighbours": 2, "spins": "parallel", "J_meV": -0.02}, {"pair": "Mn–Mn", "distance_Å": 7.24, "neighbours": 4, "spins": "opposed", "J_meV": -0.11}, {"pair": "Mn–Mn", "distance_Å": 7.42, "neighbours": 2, "spins": "opposed", "J_meV": -0.02}]}, "ground_state": {"method": "r²SCAN+U+rVV10", "program": "dft", "energy_above_hull_meV_per_atom": 55, "magnetic_order": "antiferromagnetic"}, "notes_on_the_results": {"notes": ["They are fitted to E = −Σ J e·e over pairs of unit vectors, so a positive J favours parallel spins. There are 7 couplings, out to 9.1 Å, which take in those of longer bonds. Of the couplings, 3 are too small to tell from none, and taken as none. The fit misses the energies by 0.01 meV per spin, where those energies span 0.62 meV per spin.", "All of one atom's couplings add up to: Mn +0.57 meV. In such a sum each counts as positive where it favours this order. In the model, parallel spins lie 0.61 meV per spin above this order, with the structure held.", "In the model this order is stable against every small turn, so no spiral, canting or other order lies lower."]}, "run_times": {"this_property": ["r²SCAN+U+rVV10 single point, 14 runs (32 atoms, spin-polarised): from 9 s (12 k-points) to 30 s (18 k-points) on 16 vCPUs, summing to 4.3 min.", "r²SCAN+U+rVV10 single point, 2 runs (16 atoms, 24 k-points, spin-polarised): 27 to 40 s each on 4 vCPUs (Intel Xeon).", "UppASD, classical Heisenberg Monte Carlo temperature scan with the model's ground state and spin waves (4 spins and 20 couplings per cell, supercells of some thousands of spins): 22 s on 16 vCPUs (AMD EPYC).", "Together these used 80 vCPU-minutes."]}}